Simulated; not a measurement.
{"formula": "Sc3Ni8Al", "space_group": "R3m", "property": "orbital make-up of the electronic states", "method": {"name": "r²SCAN, with Löwdin's projections of the states", "program": "our DFT code", "known_error": "In our tests on 61 crystals, our DFT code and VASP agreed within 0.05 eV on a centre and 1 point on a share nine times in ten, but another choice of orbitals often changes a share by 10 to 60% of itself, and typically moves a centre by 0.1 eV, or by 0.3 for an early metal's d and 0.7 for a metal's p."}, "notes": ["Our DFT code projects the states on free atoms' orbitals, made orthogonal by Löwdin's method, and our own script averages over energy, so counts and shares are approximate.", "A shell's centre is the mean energy of the middle 80% of its filled states, over all its element's atoms, and its marks are the means around their 10% and 90% points. Its count includes its share of the bonds, so a formally empty shell has one too.", "Energies are from the Fermi level, and states are counted down to −12 eV, or −17 for Sc 3d and Al 3p. A shell may have gaps between its marks, so its centre is a mean and needn't be a level. Weight in a distant band can pull a mark far out, and the centre too.", "Densities of states are of both spins, and are converged to about 5%, except beside narrow peaks and in dips. Those at the Fermi level are averaged over about 0.1 eV, so beside a steep edge they take in its tail.", "The rest of the states lies in shells that aren't named, such as most elements' outer s, or in no orbital, as between the atoms. Most metals' empty p shells aren't projected on, so their neighbours' counts and shares take in part of that weight.", "The d shell of Sc is wide enough to take in part of the neighbours' states, so its weight in the filled states and at the Fermi level can be too high."], "structure": {"cell": {"a": 4.793, "c": 23.508}, "sites": [["Sc", "3a", 0, 0, 0], ["Sc", "3a", 0, 0, 0.1273], ["Sc", "3a", 0, 0, 0.5086], ["Ni", "3a", 0, 0, 0.3154], ["Ni", "3a", 0, 0, 0.8155], ["Ni", "9b", 0.1676, 0.8324, 0.3982], ["Ni", "9b", 0.1671, 0.8329, 0.9001], ["Al", "3a", 0, 0, 0.6315]], "relaxed_in": "r²SCAN", "starting_structure": "a calculated one from the Alexandria database"}, "values": {"filled_shells": {"Sc 3d": {"electrons_per_atom": 2.0, "centre_eV": -2.46, "lower_mark_eV": -4.7, "upper_mark_eV": -0.5}, "Ni 3d": {"electrons_per_atom": 8.9, "centre_eV": -2.11, "lower_mark_eV": -3.7, "upper_mark_eV": -0.7}, "Al 3p": {"electrons_per_atom": 2.5, "centre_eV": -3.81, "lower_mark_eV": -6.2, "upper_mark_eV": -1.2}}, "states_at_the_fermi_level_per_eV_per_atom": 0.81, "mean_states_per_eV_per_atom_in_ranges_from_the_fermi_level": {"−1.5 to 0 eV": 1.51, "−0.3 to 0 eV": 0.85, "0 to 0.3 eV": 0.73, "0 to 1.5 eV": 0.77}, "shares_at_the_fermi_level_percent": {"Ni 3d": 60, "Sc 3d": 17, "Al 3p": 6, "the rest": 18}, "states_at_the_fermi_level_per_eV_per_atom_of_its_element": {"Sc 3d": 0.54, "Ni 3d": 0.73, "Al 3p": 0.58}}, "ground_state": {"method": "r²SCAN", "program": "our DFT code", "energy_above_hull_meV_per_atom": 18, "magnetic_order": "none"}, "notes_on_the_results": {"notes": ["Within 1.5 eV of the Fermi level the density of states, per eV and atom and averaged over about 0.1 eV, is highest (3.01) at −1.20 eV. It stays above half of that from −1.43 to −0.78 eV. Within 1.5 eV of the Fermi level it is lowest (0.38) at +0.65 eV."]}, "run_times": {"this_property": ["Our DFT code, r²SCAN single point with density of states (12 atoms, 9×9×9 k-mesh, 16×16×16 k-mesh for the density of states): 82 s on 16 vCPUs (AMD EPYC)."]}}